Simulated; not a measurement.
{"formula": "BaFe2Nb2(PO4)6", "space_group": "P2_1/c", "property": "electric field gradients and quadrupole couplings", "method": {"name": "r²SCAN+U (U = 2.5 eV on Fe)", "program": "dft", "known_error": "In our tests on 74 crystals, none a known magnet or with a U, 83 quadrupole couplings lay typically 10% from the measured ones, but small ones can be far off, and in four salts with nearly degenerate d orbitals Fe's Mössbauer splittings were mostly 1.6 to 3 times too large."}, "notes": ["The gradients are for atoms at rest. Vzz is the tensor's principal value of largest size. A coupling is the size of eQVzz/h, for the isotope's tabulated quadrupole moment Q (Stone, IAEA, INDC(NDS)-0833, 2021). A site's number counts its element's sites in the structure's order.", "The gradients are those of the magnetic state, whose order, uneven filling of the orbitals or slight distortion can give a site a gradient or an asymmetry that the structure's symmetry forbids. Where it makes a site's atoms differ, the largest is given. An NQR line leaves out the hyperfine field of that order, which would split it.", "The remaining notes are on the crystal's structure and ground state.", "In our tests on oxides, the gap in r²SCAN with a U missed measured ones by 0.5 eV on average, and was about as often too wide as too narrow.", "r²SCAN+U can choose the wrong magnetic order, or give one to a crystal that really has none."], "structure": {"cell": {"a": 12.521, "b": 8.512, "c": 9.21, "beta": 95.4}, "sites": [["Ba", "2a", 0, 0, 0], ["Fe", "4e", 0.1483, 0.0009, 0.6908], ["Nb", "4e", 0.3521, 0.5009, 0.7861], ["P", "4e", 0.1063, 0.1465, 0.3551], ["P", "4e", 0.2426, 0.7172, 0.4952], ["P", "4e", 0.3895, 0.1387, 0.634], ["O", "4e", 0.0058, 0.0647, 0.286], ["O", "4e", 0.1072, 0.18, 0.8159], ["O", "4e", 0.1169, 0.1358, 0.5204], ["O", "4e", 0.1608, 0.6935, 0.0752], ["O", "4e", 0.1833, 0.6033, 0.3908], ["O", "4e", 0.2016, 0.0651, 0.2855], ["O", "4e", 0.3031, 0.0471, 0.698], ["O", "4e", 0.317, 0.6239, 0.611], ["O", "4e", 0.3173, 0.6756, 0.9159], ["O", "4e", 0.3846, 0.128, 0.4671], ["O", "4e", 0.3857, 0.1848, 0.1733], ["O", "4e", 0.5, 0.0756, 0.6976]], "relaxed_in": "r²SCAN+U (U = 2.5 eV on Fe)", "starting_structure": "a calculated one from the Materials Project"}, "values": {"sites": {"Ba": {"Vzz_1e21_V_per_m2": -26.3, "asymmetry": 0.03, "isotope": "137Ba", "quadrupole_coupling_size_MHz": 150, "highest_NQR_line_MHz": 75.0}, "Fe": {"Vzz_1e21_V_per_m2": -0.55, "asymmetry": 0.7}, "Nb": {"Vzz_1e21_V_per_m2": -1.46, "asymmetry": 0.53, "Vzz_axis": "towards a neighbouring O", "isotope": "93Nb", "quadrupole_coupling_size_MHz": 11.3, "highest_NQR_line_MHz": 1.84}, "P1": {"Vzz_1e21_V_per_m2": 2.83, "asymmetry": 0.04}, "P2": {"Vzz_1e21_V_per_m2": -2.51, "asymmetry": 0.77}, "P3": {"Vzz_1e21_V_per_m2": -2.57, "asymmetry": 0.51}, "O1": {"Vzz_1e21_V_per_m2": 9.65, "asymmetry": 0.26, "isotope": "17O", "quadrupole_coupling_size_MHz": 5.97, "highest_NQR_line_MHz": 1.77}, "O2": {"Vzz_1e21_V_per_m2": 9.79, "asymmetry": 0.31, "isotope": "17O", "quadrupole_coupling_size_MHz": 6.06, "highest_NQR_line_MHz": 1.78}, "O3": {"Vzz_1e21_V_per_m2": 9.46, "asymmetry": 0.28, "isotope": "17O", "quadrupole_coupling_size_MHz": 5.86, "highest_NQR_line_MHz": 1.73}, "O4": {"Vzz_1e21_V_per_m2": 9.17, "asymmetry": 0.29, "isotope": "17O", "quadrupole_coupling_size_MHz": 5.68, "highest_NQR_line_MHz": 1.67}, "O5": {"Vzz_1e21_V_per_m2": 9.8, "asymmetry": 0.24, "isotope": "17O", "quadrupole_coupling_size_MHz": 6.07, "highest_NQR_line_MHz": 1.8}, "O6": {"Vzz_1e21_V_per_m2": 9.25, "asymmetry": 0.18, "isotope": "17O", "quadrupole_coupling_size_MHz": 5.73, "highest_NQR_line_MHz": 1.71}, "O7": {"Vzz_1e21_V_per_m2": 9.67, "asymmetry": 0.06, "isotope": "17O", "quadrupole_coupling_size_MHz": 5.99, "highest_NQR_line_MHz": 1.79}, "O8": {"Vzz_1e21_V_per_m2": 9.27, "asymmetry": 0.01, "isotope": "17O", "quadrupole_coupling_size_MHz": 5.74, "highest_NQR_line_MHz": 1.72}, "O9": {"Vzz_1e21_V_per_m2": 9.84, "asymmetry": 0.02, "isotope": "17O", "quadrupole_coupling_size_MHz": 6.09, "highest_NQR_line_MHz": 1.83}, "O10": {"Vzz_1e21_V_per_m2": 9.7, "asymmetry": 0.03, "isotope": "17O", "quadrupole_coupling_size_MHz": 6.0, "highest_NQR_line_MHz": 1.8}, "O11": {"Vzz_1e21_V_per_m2": 9.58, "asymmetry": 0.02, "isotope": "17O", "quadrupole_coupling_size_MHz": 5.93, "highest_NQR_line_MHz": 1.78}, "O12": {"Vzz_1e21_V_per_m2": 9.51, "asymmetry": 0.03, "isotope": "17O", "quadrupole_coupling_size_MHz": 5.89, "highest_NQR_line_MHz": 1.77}}}, "ground_state": {"method": "r²SCAN+U", "program": "dft", "energy_above_hull_meV_per_atom": 0, "magnetic_order": "antiferromagnetic"}, "notes_on_the_results": {"notes": ["By Löwdin's projections, Nb's d orbitals hold 2.89 electrons, and dxy + dx²−y² − (dxz + dyz)/2 − dz² is −0.01, with z along the axis of Vzz. These counts move charge from anions to cations, so they compare only between sites with like neighbours, and to about 0.03 electron. A positive imbalance makes Vzz more positive, but uneven p orbitals, which aren't counted, often outweigh it."]}, "run_times": {"this_property": ["r²SCAN+U single point with electric field gradients (70 atoms, 48 k-points, spin-polarised): 4.6 min on 16 vCPUs (AMD EPYC).", "r²SCAN+U single point (70 atoms, 48 k-points, spin-polarised): 8.7 min on 16 vCPUs (AMD EPYC).", "Together these used 3.5 vCPU-hours."]}}